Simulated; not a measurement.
{"formula": "La2FePt3As4", "space_group": "P-4m2", "property": "orbital make-up of the electronic states", "method": {"name": "r²SCAN, with Löwdin's projections of the states", "program": "our DFT code", "known_error": "In our tests on 61 crystals, our DFT code and VASP agreed within 0.05 eV on a centre and 1 point on a share nine times in ten, but another choice of orbitals often changes a share by 10 to 60% of itself, and typically moves a centre by 0.1 eV, or by 0.3 for an early metal's d and 0.7 for a metal's p."}, "notes": ["Our DFT code projects the states on free atoms' orbitals, made orthogonal by Löwdin's method, and our own script averages over energy, so counts and shares are approximate.", "A shell's centre is the mean energy of the middle 80% of its filled states, over all its element's atoms, and its marks are the means around their 10% and 90% points. Its count includes its share of the bonds, so a formally empty shell has one too.", "Energies are from the Fermi level, and states are counted down to −12 eV, or −17 for La 5d, As 4s and As 4p. A shell may have gaps between its marks, so its centre is a mean and needn't be a level. Weight in a distant band can pull a mark far out, and the centre too.", "Densities of states are of both spins, and are converged to about 5%, except beside narrow peaks and in dips. Those at the Fermi level are averaged over about 0.1 eV, so beside a steep edge they take in its tail.", "The rest of the states lies in shells that aren't named, such as most elements' outer s, or in no orbital, as between the atoms. Most metals' empty p shells aren't projected on, so their neighbours' counts and shares take in part of that weight.", "The d shell of La is wide enough to take in part of the neighbours' states, so its weight in the filled states and at the Fermi level can be too high.", "The f shell of La is empty in the free atom, so its count is mixed in from other states, and its weight in the filled states and at the Fermi level depends much on the projection.", "These states are calculated without spin–orbit coupling, which would split Pt 5d.", "The remaining notes are on the crystal's structure and ground state.", "r²SCAN puts the magnetic metals Cr, Fe and Co too low in energy beside many of their compounds, so one that has been made can seem unstable, most of all where that element is among its competing phases.", "r²SCAN can give a metal moments that are too large, or that the real one lacks, and can choose the wrong order."], "caution": "The crystal's structure or ground state is in some doubt; see the notes after the results.", "structure": {"cell": {"a": 4.43, "c": 9.946}, "sites": [["La", "2g", 0, 0.5, 0.2515], ["Fe", "1a", 0, 0, 0], ["Pt", "1b", 0.5, 0.5, 0], ["Pt", "2g", 0, 0.5, 0.6196], ["As", "1c", 0.5, 0.5, 0.5], ["As", "1d", 0, 0, 0.5], ["As", "2g", 0, 0.5, 0.8728]], "relaxed_in": "r²SCAN", "starting_structure": "a calculated one from the Alexandria database"}, "values": {"filled_shells": {"La 5d": {"electrons_per_atom": 2.2, "centre_eV": -3.12, "lower_mark_eV": null, "upper_mark_eV": -0.5}, "La 4f": {"electrons_per_atom": 0.2, "centre_eV": -2.01, "lower_mark_eV": -5.3, "upper_mark_eV": -0.3}, "Fe 3d": {"electrons_per_atom": 6.7, "centre_eV": -2.63, "lower_mark_eV": -4.3, "upper_mark_eV": -0.5}, "Pt 5d": {"electrons_per_atom": 8.8, "centre_eV": -4.1, "lower_mark_eV": -6.1, "upper_mark_eV": -1.9}, "As 4s": {"electrons_per_atom": 1.6, "centre_eV": -11.89, "lower_mark_eV": -13.3, "upper_mark_eV": -5.0}, "As 4p": {"electrons_per_atom": 3.6, "centre_eV": -4.46, "lower_mark_eV": -6.9, "upper_mark_eV": -1.2}}, "states_at_the_fermi_level_per_eV_per_atom": 0.46, "mean_states_per_eV_per_atom_in_ranges_from_the_fermi_level": {"−1.5 to 0 eV": 0.48, "−0.3 to 0 eV": 0.41, "0 to 0.3 eV": 0.37, "0 to 1.5 eV": 0.43}, "shares_at_the_fermi_level_percent": {"Fe 3d": 29, "As 4p": 21, "La 5d": 20, "Pt 5d": 15, "La 4f": 5, "As 4s": 3, "the rest": 8}, "states_at_the_fermi_level_per_eV_per_atom_of_its_element": {"La 5d": 0.47, "La 4f": 0.1, "Fe 3d": 1.35, "Pt 5d": 0.23, "As 4s": 0.033, "As 4p": 0.24}}, "ground_state": {"method": "r²SCAN", "program": "our DFT code", "energy_above_hull_meV_per_atom": 122, "magnetic_order": "antiferromagnetic"}, "notes_on_the_results": {"notes": ["Part of La 5d lies far down, among the s bands, which pull its lower mark down to −9.2 eV, so that isn't given as a value.", "Within 1.5 eV of the Fermi level the density of states, per eV and atom and averaged over about 0.1 eV, is highest (0.75) at the upper end of that range. Within 1.5 eV of the Fermi level it is lowest (0.29) at +0.25 eV.", "The remaining notes are on the crystal's structure and ground state.", "In its magnetic order, a distortion shifts atoms by up to 0.05 Å, which is averaged out in the structure that is given."]}, "run_times": {"this_property": ["Our DFT code, r²SCAN single point with density of states (40 atoms, 6×6×6 k-mesh, 11×11×11 k-mesh for the density of states, spin-polarised): 14 min on 16 vCPUs (AMD EPYC)."]}}